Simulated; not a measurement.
{"formula": "Al2O3", "space_group": "R-3c", "property": "a dopant's or impurity's charge states, levels and formation energy", "of": {"defect": "Cl on O's site"}, "series": ["Guests on O's site in Al2O3 (R-3c)", "Cl on O's site in different crystals"], "results": {"r²SCAN": {"method": {"name": "r²SCAN supercell at one k-point, searched from several starting structures in PBEsol, corrected for its size, and set against HSE06's band edges, with the energies of the states that are stable or nearly so from a larger supercell of 190 atoms", "program": "VASP 6.6.1 for the supercells and the alignment of the band edges, and our DFT code for the host's permittivities, gap in HSE06 and competing phases, with our own scripts for the search, the relaxations and the size correction", "known_error": "As it's run here, 16 levels of single donors were 0.12 eV from measured ones on average, or 39% of their mean depth. It gave no value for 4 more, which may be the harder ones. The tests of the method as it's run here weren't blind: the calculation, and our rules for which values count, were refined after results on those cases had been seen, though nothing was fitted to them. With earlier builds and no larger supercell, a blind test missed our pass mark on 20 donors, whose depths were 0.15 eV from measured ones on average (75% of the mean depth). Formation energies were checked only for 8 interstitial 3d metals in Si, and were 0.43 eV (16%) from measured ones on average, and mostly too low.", "formation_energies": "They are VASP's, all lowered by 0.14 eV, which is our DFT code's difference from it on single points at a charge of +1, each with its own elements. That is because VASP's PAW files here are lighter."}, "values": {"host_band_gap_in_HSE06_eV": 8.11, "stable_charges": [1, 0], "further_charges_may_be_stable": true, "transition_levels": [{"charges": "+1/0", "above_valence_band_eV": null, "below_conduction_band_eV": null}], "formation_energy_with_fermi_level_at_valence_band_top_eV": {"+1": -0.95, "0": null, "-1": 14.98}, "formation_energy_with_fermi_level_in_mid_gap_eV": 3.11, "growth_for_these_energies": {"favours_the_defect": "most", "chemical_potentials_from_elements_at_0_K_eV": {"Cl": -2.38, "O": -5.51}, "in_equilibrium_with": ["elemental Al", "solid AlOCl from the Materials Project"]}, "unpaired_electrons": {"+1": 0, "0": 1}}, "bader_charges": {"method": "Bader's partition of r²SCAN's density in our DFT code, on VASP's structures and spins, in units of e. They are usually much smaller than formal charges.", "by_the_cell's_charge": {"+1": {"guest": -0.95, "atom_that_it_replaces": -1.73, "nearest_neighbours": [{"element": "Al", "count": 4, "mean_charge": 2.59, "in_the_perfect_crystal": 2.6}]}}}, "second_code": {"method": "Our DFT code repeated the stable states in r²SCAN as single points on VASP's structures and spins, with its own PAW files and its own energies of the elements. It then searched each for a lower electronic state, with the spin free and the atoms held. The structures, the band edges, any change in a larger supercell and any hydrogen-like estimate are taken from the first calculation, so those aren't checked. For a localised carrier only the closed shell at its structure was repeated, since its energy is taken from that.", "formation_energy_from_the_elements_in_mid_gap": {"VASP_eV": 6.38, "dft_eV": 6.24, "difference_as_percent": -2.2}, "search_by_charge": {"+1": "It found no state more than 0.05 eV lower."}}}, "HSE06": {"method": {"name": "HSE06 supercell at one k-point, with the atoms relaxed from where r²SCAN left them after a search in PBEsol, and corrected for its size, with r²SCAN's changes of energy in a larger supercell of 190 atoms", "program": "Our DFT code, after the semilocal runs in VASP 6.6.1, with our own scripts for the search, the relaxations and the size correction", "known_error": "As it's run here, 19 levels of single donors were 0.10 eV from measured ones on average, or 32% of their mean depth. It gave no value for 1 more, which may be the harder ones. The tests of the method as it's run here weren't blind: the calculation, and our rules for which values count, were refined after results on those cases had been seen, though nothing was fitted to them. With an earlier build of VASP, no larger supercell and the atoms held, a blind test missed our pass mark on 20 donors, whose depths were 0.13 eV from measured ones on average (59% of the mean depth)."}, "values": {"host_band_gap_eV": 8.12, "stable_charges": null, "transition_levels": [{"charges": "+1/-1", "above_valence_band_eV": null, "below_conduction_band_eV": null}]}}, "DD-RSH-CAM": {"method": {"name": "DD-RSH-CAM supercell at one k-point, with the atoms relaxed from where r²SCAN left them after a search in PBEsol, and corrected for its size, with r²SCAN's changes of energy in a larger supercell of 190 atoms", "program": "Our DFT code, after the semilocal runs in VASP 6.6.1, with our own scripts for the search, the relaxations and the size correction", "known_error": "As it's run here, 20 levels of single donors were 0.15 eV from measured ones on average, or 50% of their mean depth, and mostly too deep. The tests of the method as it's run here weren't blind: the calculation, and our rules for which values count, were refined after results on those cases had been seen, though nothing was fitted to them. With an earlier build of VASP, no larger supercell and the atoms held, a blind test missed our pass mark on 17 donors, whose depths were 0.19 eV from measured ones on average (79% of the mean depth)."}, "values": {"host_band_gap_eV": 9.99, "stable_charges": [1, -1], "further_charges_may_be_stable": true, "transition_levels": [{"charges": "+1/-1", "above_valence_band_eV": 9.08, "below_conduction_band_eV": 0.91}]}}}, "agreement": "The functionals r²SCAN and DD-RSH-CAM agree that this defect can turn positive (a donor level), but not on whether it can also turn negative (an acceptor level): in r²SCAN it is stable at a charge of +1 and 0; in DD-RSH-CAM at +1 and −1. A level counts here however deep it is, and needn't dope the crystal. Further charges may be stable in each. The defect has no settled list of charges in HSE06. No level has a value in two of them. Levels that aren't settled in r²SCAN and HSE06 are left out of this comparison, and may differ more. These results aren't independent: the hybrids start from r²SCAN's structures and spins, or from each other's, and try no other charge, and r²SCAN takes HSE06's band edges.", "formation_energy_from_the_elements_in_mid_gap": {"about": "The guest comes from its element at 0 K, and any atom that it replaces returns to its own, so no compound limits their chemical potentials. The Fermi level is in the middle of HSE06's gap, and each method has its own lowest charge there. The elements have r²SCAN's structures and magnetic orders in each method, but for weak moments and moves worth under 0.05 eV, and any change that r²SCAN found in a larger supercell is added in each. Unless it's noted otherwise, the r²SCAN and rev-vdW-DF2 values are VASP's, shifted by our DFT code's difference from it on single points in r²SCAN. The HSE06 value comes from the same code and supercells as its levels, with no dispersion forces. The rev-vdW-DF2 value comes from single points in VASP on r²SCAN's structures and spins, at each charge within 0.5 eV of the lowest in r²SCAN. HSE06's and rev-vdW-DF2's formation energies haven't been checked against measurements.", "r²SCAN": {"program": "VASP, shifted towards our DFT code", "charge": 1, "energy_eV": 6.24}, "HSE06": {"program": "our DFT code", "charge": 1, "energy_eV": 6.2, "by_charge_with_fermi_level_at_valence_band_top_eV": {"+1": 2.14}}, "rev-vdW-DF2": {"program": "VASP, shifted towards our DFT code", "charge": 1, "energy_eV": 6.21}, "agreement": {"on_the_sign": "they agree", "spread_eV": 0.04, "spread_as_percent_of_the_mean_size": 1}}, "explaining_quantities": {"about": "These are for the first supercell, and the charges that came out stable, except those whose energy is only an estimate. Each functional relaxes from the last one's structure, and stops once it's predicted to gain under 8 meV more (16 in r²SCAN, after its first step), so distances may be a few hundredths of an Å off its own minimum, or still the last one's. One k-point can split bonds that should be equal, by as much as 6% for a soft centre in a narrow gap, and so a splitting of that size doesn't show a real distortion. A guest's move off its site may be false too. Orbitals are Kohn–Sham ones at the supercell's one k-point, which misses the band edges, and count from that functional's own valence-band top with no correction for the cell's charge, so they aren't transition levels. The nearest atoms needn't all be bonded.", "host_band_edges_on_r²SCAN's_structure_with_the_mean_potentials_aligned": {"r²SCAN": {"valence_band_top_eV": 0.0, "conduction_band_bottom_eV": 7.15}, "HSE06": {"valence_band_top_eV": -0.88, "conduction_band_bottom_eV": 7.23}}, "host_static_permittivity_in_r²SCAN_principal_values": [9.4, 9.4, 11.4], "r²SCAN": {"moments_and_shares": "within VASP's atomic spheres", "nearest_atoms_of_the_replaced_atom_Å": {"Al": [1.86, 1.86, 1.97, 1.97]}, "by_charge": {"+1": {"no_atom_moved_in_this_functional": true, "nearest_atoms_Å": {"Al": [2.12, 2.13, 2.25, 2.26]}, "guest_off_its_site_Å": 0.15, "largest_move_of_a_host_atom_Å": 0.34, "the_cell's_moment_μB": 0, "highest_filled_orbital": {"eV": -0.15, "percent_on_the_guest": 2}, "lowest_empty_orbital": {"eV": 8.02, "percent_on_the_guest": 1}}, "0": {"is_settled": false, "nearest_atoms_Å": {"Al": [2.13, 2.14, 2.21], "O": [2.62, 2.65, 2.65]}, "guest_off_its_site_Å": 0.16, "largest_move_of_a_host_atom_Å": 1.15, "percent_of_the_trapped_carrier_on_the_guest": 0}}}, "HSE06": {"moments_and_shares": "Hirshfeld's and Voronoi's, in our DFT code", "nearest_atoms_of_the_replaced_atom_Å": {"Al": [1.86, 1.86, 1.97, 1.97]}, "by_charge": {"+1": {"is_settled": false, "nearest_atoms_Å": {"Al": [2.13, 2.13, 2.25, 2.25], "O": [2.65, 2.65]}, "guest_off_its_site_Å": 0.15, "largest_move_of_a_host_atom_Å": 0.34, "the_cell's_moment_μB": 0, "highest_filled_orbital": {"eV": -0.16, "percent_on_the_guest": 2}, "lowest_empty_orbital": {"eV": 9.02, "percent_on_the_guest": 1}}, "-1": {"is_settled": false, "nearest_atoms_Å": {"Al": [2.13, 2.15, 2.21], "O": [2.63, 2.63, 2.64, 2.66, 2.67]}, "guest_off_its_site_Å": 0.16, "largest_move_of_a_host_atom_Å": 1.11, "the_cell's_moment_μB": 0, "highest_filled_orbital": {"eV": 5.69, "percent_on_the_guest": 0}, "lowest_empty_orbital": {"eV": 9.13, "percent_on_the_guest": 2}}}}, "DD-RSH-CAM": {"moments_and_shares": "Hirshfeld's and Voronoi's, in our DFT code", "nearest_atoms_of_the_replaced_atom_Å": {"Al": [1.86, 1.86, 1.97, 1.97]}, "by_charge": {"+1": {"nearest_atoms_Å": {"Al": [2.13, 2.14, 2.25, 2.26], "O": [2.65, 2.65]}, "guest_off_its_site_Å": 0.15, "largest_move_of_a_host_atom_Å": 0.35, "the_cell's_moment_μB": 0, "highest_filled_orbital": {"eV": -0.16, "percent_on_the_guest": 4}, "lowest_empty_orbital": {"eV": 10.98, "percent_on_the_guest": 1}}, "-1": {"nearest_atoms_Å": {"Al": [2.14, 2.16, 2.22], "O": [2.64, 2.64, 2.65, 2.67, 2.67]}, "guest_off_its_site_Å": 0.15, "largest_move_of_a_host_atom_Å": 1.12, "the_cell's_moment_μB": 0, "highest_filled_orbital": {"eV": 6.24, "percent_on_the_guest": 0}, "lowest_empty_orbital": {"eV": 11.09, "percent_on_the_guest": 2}}}}}, "structure": {"host": {"relaxed_in": "r²SCAN", "relaxed_by": "our DFT code", "cell": {"a": 4.759, "c": 12.996}, "sites": [["Al", "12c", 0, 0, 0.1481], ["O", "18e", 0.3064, 0, 0.25]], "starting_structure": "a measured one from the Crystallography Open Database"}, "defect_in_r²SCAN": {"supercell_vectors_Å": [[-4.759, -8.244, 0.0], [-9.519, 0.0, 0.0], [-4.759, -2.748, -8.664]], "the_16_nearest_atoms_from_the_guest_by_charge_Å": {"+1": [["Al", 0.94, -1.62, 1.0], ["Al", 0.94, 1.62, -1.01], ["Al", -1.73, -0.04, 1.44], ["Al", -1.73, 0.04, -1.45], ["O", -2.34, -1.25, 0.01], ["O", -2.34, 1.25, -0.02], ["O", -0.67, -1.4, 2.19], ["O", 1.53, -0.17, 2.2], ["O", 1.53, 0.17, -2.2], ["O", -0.67, 1.4, -2.19], ["O", -0.89, 1.45, 2.16], ["O", -0.89, -1.45, -2.17], ["O", 2.46, 1.29, -0.03], ["O", 2.46, -1.29, 0.03], ["O", 0.06, -2.89, 0.03], ["O", 0.06, 2.89, -0.04]], "0, not settled": [["Al", 1.06, 1.65, -0.82], ["Al", 1.03, -1.51, 1.12], ["Al", -1.65, 0.04, 1.47], ["O", -2.27, -1.29, 0.28], ["O", -0.7, -1.5, -2.06], ["O", -0.49, 1.55, -2.1], ["O", -2.27, 1.36, 0.27], ["O", 1.68, 0.22, -2.06], ["O", -0.55, -1.33, 2.32], ["Al", -1.46, 0.08, -2.32], ["O", 1.64, -0.11, 2.31], ["O", 0.18, -2.84, 0.18], ["O", -0.75, 1.51, 2.31], ["O", 2.58, -1.23, 0.17], ["O", 2.58, 1.34, 0.14], ["O", 0.19, 2.94, 0.13]]}}}, "notes": {"on all the methods": ["Charges from +1 to −1 were calculated, in a supercell of 80 atoms whose images lie 9.5 Å apart. There, at one mean-value k-point, away from Γ, VASP relaxed 30 defect structures with PBEsol, and then, with r²SCAN, the best at each charge that the defect held. A relaxation stops, often at its first step in the second functional, once it is predicted to gain under 4 meV more in the first or 8 meV in the second (16 after its first step), and that gain is counted. One that runs out of steps may have up to 50 meV left. The size correction (after Kumagai and Oba) uses a static permittivity of 9.4 to 11.4 by axis. Of the structures in PBEsol, 16 began from random distortions, at charges of +1 and −1, and eleven of these came to no usable end. Where PBEsol left other forms near the best there, the lowest few were relaxed in r²SCAN too. Last, one in PBEsol began from the best structure of a nearby charge. That stage found no clearly lower state that is counted.", "Only the nearest neighbours are listed, so longer bonds may be left out.", "Every value leaves out spin–orbit coupling, which in r²SCAN hardly changes the host's gap.", "The host was relaxed with its symmetry kept. On a coarser k-mesh that both codes took, VASP's gap with the supercell's PAW files differs from our DFT code's in HSE06 by −0.025 eV (−0.3%), and in DD-RSH-CAM by −0.117 eV (−1.2%). The conduction-band bottom is set by our DFT code's gap, so depths below it from VASP's cells would change by as much against VASP's own.", "DD-RSH-CAM's share of exact exchange comes from the electronic permittivity in r²SCAN, and wasn't made self-consistent. Fitted to the screening in the random-phase approximation on r²SCAN's bands, its inverse range is 1.56 Å⁻¹.", "The search can still miss a lower structure. In 91 settled defects of a random sample, twelve further random starting structures at each charge that they held lowered the least energy at some Fermi level by over 0.1 eV in 11, in r²SCAN's first supercell. The median of those falls was 0.4 eV (17% of the gap), and the largest 1.9 eV. Counting unstable charges too, 27 of 424 states fell by over 0.1 eV. This record's values include no such further random structures.", "To scale any error here, 0.1 eV is 1.2% of this crystal's gap in HSE06. The tests and other runs of ours that the methods' notes cite mostly used earlier builds of the programs."], "on r²SCAN": ["Aligned by the mean electrostatic potential, HSE06's valence-band top lies 0.88 eV below r²SCAN's, and its conduction-band bottom 0.07 eV above r²SCAN's, whose gap is 7.15 eV with the supercell's settings. Unless it is said below, a deep level stays put while those edges move, so its depth changes by that edge's shift.", "With r²SCAN, VASP also relaxed the states that are stable or nearly so in a larger supercell, of 190 atoms whose images lie 12.7 Å apart, and corrected them likewise. That changed their energies by −0.03 eV at +1, −0.17 eV at 0 with the electron trapped and −0.19 eV at −1. The results include those changes, while the structures and the relaxation that follows a capture are the first cell's. Any other charge takes the change of the nearest one that was repeated without a trapped carrier. Counting from the valence-band top, the first cell alone gave (+1/0) at 7.70 eV. Not all of that is settled. A still larger cell might move (+1/0) by up to as much again, either way.", "It isn't known whether the defect can turn negative.", "At a charge of +1, it has 4 Al at 2.12 to 2.26 Å, where O had 4 Al at 1.86 to 1.97 Å. At a charge of 0 the defect has the localised electron. 28% of its orbital is on one Al, with 42% in all on three O and 8% on another Al nearby. The first Al's 5 bonds to O, of 1.77 to 2.04 Å, change by between −0.09 and +1.03 Å, and its bond to Cl, of 2.26 Å, lengthens by 0.49 Å. The Al moves 1.03 Å relative to those neighbours. Of the atoms that hold it, one Al and one O close from 3.39 to 2.59 Å.", "At a charge of −1 it or the atoms near it can rearrange, but the best such structure that was found misses being stable by 0.26 eV where it comes nearest: it has 3 Al at 2.12 to 2.21 Å, where O had 4 Al at 1.86 to 1.97 Å (of which 1 Al is now 2.73 Å away), and one Al atom has moved 1.1 Å away from the defect's site.", "The following capture's numbers are only for information, and aren't settled, since the energy of one of its two charges isn't. At a charge of 0 the defect can capture a hole from the valence-band top, which frees 7.56 eV. The atoms then move, by 5.9 amu^½ Å in mass-weighted distance, and give 3.59 eV to phonons, so the emission peaks at 3.96 eV. Of that relaxation, 0.41 eV is the correction for the cell's size, mostly for the ions' polarisation beyond it. The motion and its forces are only those within the cell. By the forces that set off that motion, the phonons' mean energy is 58 meV, and so the Huang–Rhys factor is 62. That makes the band 1.07 eV wide at half its height in the cold, and 1.19 eV at 300 K. The two states' parabolas cross 1.1 eV up, which is the classical barrier to capture without light. Any error in HSE06's gap passes into these energies.", "At a charge of 0 the electron is loosely trapped. In our tests such ones came out up to 1.1 eV deeper than in HSE06, so that charge's energy and levels aren't settled.", "These numbers aren't settled, and are only for information. With the Fermi level at the valence-band top, the formation energy came out at 6.61 eV at a charge of 0. A localised carrier's energy is from an orbital of the distorted cell without it, and moves with its band edge from r²SCAN to HSE06. Counted from the valence-band top, the runs put the level (+1/0) at 7.55 eV.", "Cl₂ and O₂ are taken as no richer than at 1000 K and 1 bar, and all else is at 0 K. With the Fermi level less than 0.95 eV above the valence-band top its energy is below zero, so it would form until it had pushed the Fermi level back.", "The supercell's shape and volume were held, and the strain around this Cl reaches its images, so the formation energies may be too high or too low.", "HSE06 often makes so wide a gap too narrow, by a few tenths of an eV or, in the widest, by over 2 eV, so levels may lie further from one edge or both than is given, and one just inside the true gap may be missed. The edges' error also passes into the formation energies of charged states, and of those with a shallow or localised carrier.", "The chemical potentials rest on energies at 0 K in r²SCAN, by our DFT code, of the elements, the host and any competing phases, each relaxed within its symmetry and searched for lower magnetic states in small cells. Those phases were picked from lists of known and predicted crystals by earlier calculations and learned potentials' estimates, so one may have been missed. Unmeasured cells that seem to be only the host with a little of the guest weren't counted."], "on HSE06": ["Our DFT code then relaxed the perfect cell and four of the defect's structures in HSE06, on the same lattice. The perfect cell's atoms hardly moved. The valence-band top and the gap of 8.12 eV are HSE06's by our DFT code for the crystal's own cell, whose atoms were relaxed likewise, but on a k-mesh and with its symmetry kept. That widened the gap by 0.01 eV.", "At each structure's end our DFT code searched for a lower electronic state, with the net spin free. The atoms were held in that search, so it can miss a state that is lower only once they have moved. For the states that count it found none more than 0.03 eV lower.", "With r²SCAN, VASP also relaxed the states that are stable or nearly so in a larger supercell, of 190 atoms whose images lie 12.7 Å apart, and corrected them likewise. That changed their energies by −0.03 eV at +1, −0.17 eV at 0 and −0.19 eV at −1. HSE06 wasn't run in that cell, and its energies at those charges are given the same changes. A still larger cell might move a level by up to as much again, either way. Any other charge takes the change of the nearest one that was repeated without a trapped carrier. Where its own electron is spread and not trapped, that state takes the change of the one without it.", "As the Fermi level rises through the gap, the defect's charge seems to go from +1 to −1. (+1/−1) isn't settled: at a charge of 0, the study in r²SCAN, with self-interaction taken out, traps its electron, and the hybrid binds it less than that study does, and by under 0.6 eV if at all, starting from a structure from that study. Whatever that state's energy, the charges +1 and −1 cross 7.76 eV above the valence-band top and 0.36 eV below the conduction-band bottom, so the donor level is at least that deep. The charge of −1 may not be stable at all, since the state at a charge of 0 may lie lower.", "Counting from the valence-band top, the study from r²SCAN's energies, in HSE06's gap of 8.11 eV on r²SCAN's structure, has (+1/0) at 7.56 eV. That study's energy at a charge of 0 isn't plain r²SCAN's, whose self-interaction tends to spread a carrier. The trapped electron's energy is taken from its orbital, as calculated in the same structure without that carrier. Not all of that study's levels are settled.", "At a charge of +1, it has 4 Al at 2.13 to 2.25 Å, where O had 4 Al at 1.86 to 1.97 Å. At a charge of −1, it has 3 Al at 2.13 to 2.21 Å, where O had 4 Al at 1.86 to 1.97 Å (of which 1 Al is now 2.72 Å away), and one Al atom has moved 1.1 Å away from the defect's site.", "The defect's own relaxation in HSE06 gained 0.01 eV at +1 and 0.01 eV at −1. With self-interaction taken out, the study in r²SCAN traps an electron 0.55 eV from the conduction-band bottom, at a charge of 0. Methods can differ by half an eV or more on such a carrier, even on one structure.", "These further numbers aren't settled. A state at a charge of 0 isn't counted, since a carrier is bound less than in r²SCAN with its self-interaction taken out. If it is counted, then by HSE06's own states, at +1, 0 and −1, (+1/0) lies 0.15 eV inside the conduction band.", "No starting structure put a second electron into the first one's distortion, so a state with two may lie lower than any here, which would deepen its level or add one.", "HSE06 often makes so wide a gap too narrow, by a few tenths of an eV or, in the widest, by over 2 eV, so levels may lie further from one edge or both than is given, and one just inside the true gap may be missed."], "on DD-RSH-CAM": ["Our DFT code then relaxed the perfect cell and four of the defect's structures in DD-RSH-CAM, on the same lattice. The perfect cell's atoms hardly moved. The valence-band top and the gap of 9.99 eV are DD-RSH-CAM's by our DFT code for the crystal's own cell, whose atoms were relaxed likewise, but on a k-mesh and with its symmetry kept. That widened the gap by 0.01 eV. DD-RSH-CAM's share of exact exchange falls from 100% at short range to 32% at long range, which is the inverse of the crystal's electronic permittivity, and is half way between at 0.3 Å.", "At each structure's end our DFT code searched for a lower electronic state, with the net spin free. The atoms were held in that search, so it can miss a state that is lower only once they have moved. For the states that count it found none more than 0.03 eV lower.", "With r²SCAN, VASP also relaxed the states that are stable or nearly so in a larger supercell, of 190 atoms whose images lie 12.7 Å apart, and corrected them likewise. That changed their energies by −0.03 eV at +1, −0.17 eV at 0 and −0.19 eV at −1. DD-RSH-CAM wasn't run in that cell, and its energies at those charges are given the same changes. A still larger cell might move a level by up to as much again, either way. Any other charge takes the change of the nearest one that was repeated without a trapped carrier. Where its own electron is spread and not trapped, that state takes the change of the one without it.", "As the Fermi level rises through the gap, the defect's charge goes from +1 to −1. (+1/−1) lies 9.08 eV above the valence-band top and 0.91 eV below the conduction-band bottom. It takes more than one electron at once (negative U), and there the charge 0 lies 0.46 eV higher.", "Counting from the valence-band top, the study from r²SCAN's energies, in HSE06's gap of 8.1 eV, has (+1/0) at 7.56 eV. That puts (+1/0) 0.55 eV below HSE06's conduction-band bottom. That study's energy at a charge of 0 isn't plain r²SCAN's, whose self-interaction tends to spread a carrier. The trapped electron's energy is taken from its orbital, as calculated in the same structure without that carrier. Not all of that study's levels are settled.", "At a charge of +1, it has 4 Al at 2.13 to 2.26 Å, where O had 4 Al at 1.86 to 1.97 Å. At a charge of −1, it has 3 Al at 2.14 to 2.22 Å, where O had 4 Al at 1.86 to 1.97 Å (of which 1 Al is now 2.73 Å away), and one Al atom has moved 1.1 Å away from the defect's site.", "The defect's own relaxation in DD-RSH-CAM gained 0.02 eV at +1, 0.04 eV at 0 and 0.05 eV at −1. With self-interaction taken out, the study in r²SCAN traps an electron 0.55 eV from the conduction-band bottom, at a charge of 0. Methods can differ by half an eV or more on such a carrier, even on one structure.", "The following capture's numbers are only for information, and aren't settled, since one of its two states isn't counted as stable. At a charge of −1 the defect can capture a hole from the valence-band top, which frees 8.63 eV. The atoms then move, by 1.7 amu^½ Å in mass-weighted distance, and give 1.71 eV to phonons, so the emission peaks at 6.92 eV. Of that relaxation, 0.27 eV is the correction for the cell's size, mostly for the ions' polarisation beyond it. The motion and its forces are only those within the cell. By the forces that set off that motion, the phonons' mean energy is 84 meV, and so the Huang–Rhys factor is 20. That makes the band 0.89 eV wide at half its height in the cold, and 0.93 eV at 300 K. The two states' parabolas cross 7.0 eV up, which is the classical barrier to capture without light. Any error in DD-RSH-CAM's gap passes into these energies. This capture is at the level (0/−1), 8.63 eV above the valence-band top and 1.36 eV below the conduction-band bottom. That isn't among the levels above, since the state at a charge of 0 misses being stable by 0.46 eV where it comes nearest. In that state, with one unpaired electron and 47% of the atoms' spin on two Al, it has 3 Al at 2.14 to 2.22 Å, where O had 4 Al at 1.86 to 1.97 Å (of which 1 Al is now 2.70 Å away), and one Al atom has moved 1.1 Å away from the defect's site.", "No starting structure put a second electron into the first one's distortion, so a state with two may lie lower than any here, which would deepen its level or add one.", "In our tests on oxides of Zn, Cd or main-group metals, DD-RSH-CAM's gap was usually wider than the measured one, in nine of them by 0.7 eV on average. So this gap may be too wide, and levels may lie nearer one edge or both than is given."]}, "run_times": ["HSE06 single point, with a search for lower states, in our DFT code (80 atoms): 145 s on 8 vCPUs (AMD EPYC).", "HSE06 relaxation, with a search for lower states, in our DFT code, 5 runs (80 atoms): 60 to 596 s each on 8 vCPUs (AMD EPYC).", "HSE06 band edges of the host in our DFT code (10 atoms): 10 s on 16 vCPUs (AMD EPYC).", "HSE06 relaxation of the host's own cell in our DFT code (10 atoms): 27 s on 8 vCPUs (Intel Xeon).", "HSE06 band edges of the host in our DFT code (10 atoms): 23 s on 8 vCPUs (AMD EPYC).", "DD-RSH-CAM single point, with a search for lower states, in our DFT code (80 atoms): 190 s on 8 vCPUs (AMD EPYC).", "DD-RSH-CAM relaxation, with a search for lower states, in our DFT code, 5 runs (80 atoms): 142 to 1,070 s each on 8 vCPUs (AMD EPYC).", "DD-RSH-CAM band edges of the host in our DFT code (10 atoms): 16 s on 16 vCPUs (AMD EPYC).", "DD-RSH-CAM relaxation of the host's own cell in our DFT code (10 atoms): 128 s on 8 vCPUs (Intel Xeon).", "DD-RSH-CAM band edges of the host in our DFT code (10 atoms): 110 s on 8 vCPUs (Intel Xeon).", "DD-RSH-CAM single point, with a search for lower states, in our DFT code (80 atoms): 29 s on one H200.", "HSE06 single point of a reference in our DFT code, 2 runs (2 atoms): 6 to 10 s each on 8 vCPUs (AMD EPYC).", "r²SCAN single point, with a search for lower states, in our DFT code, 3 runs (80 atoms): 33 to 42 s each on 8 vCPUs (AMD EPYC, Intel Xeon).", "r²SCAN single point of a reference in our DFT code, 2 runs (2 atoms): 4 to 9 s each on 8 vCPUs (AMD EPYC)."]}